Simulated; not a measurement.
{"formula": "Ca2ZnN2", "space_group": "I4/mmm", "property": "point defect", "of": {"defect": "interstitial H"}, "method": {"name": "DD-RSH-CAM supercell at one k-point, with the atoms held where r²SCAN left them after a search in PBEsol, and corrected for its size", "program": "VASP 6.6.1, with our DFT code for the band gap and the permittivities, and pydefect 0.10.1 for the correction", "known_error": "Hydrogen's levels were 0.13 eV from measured ones on average in eight semiconductors."}, "notes": ["Charges from +1 to −1 were calculated, in a supercell of 60 atoms whose images lie 10.1 Å apart. There, at one mean-value k-point, away from Γ, VASP relaxed ten defect structures with PBEsol, and then, with r²SCAN, the best at each charge that the defect held. A relaxation stops, often at its first step in the second functional, once it is predicted to gain under 4 meV more in the first or 8 meV in the second, and that gain is counted. One that runs out of steps may have up to 50 meV left. The size correction (after Kumagai and Oba) uses a static permittivity of 14.0 to 14.1 by axis.", "Only its likeliest places were calculated, so a lower one may have been missed. Only the nearest neighbours are listed, so longer bonds may be left out."], "values": {"host_band_gap_eV": 2.1, "stable_charges": [1, -1], "transition_levels": [{"charges": "+1/-1", "above_valence_band_eV": 1.54, "below_conduction_band_eV": 0.56}]}, "structure": {"cell": {"a": 3.571, "c": 12.503}, "sites": [["Ca", "4e", 0, 0, 0.3369], ["Zn", "2a", 0, 0, 0], ["N", "4e", 0, 0, 0.1456]], "relaxed_in": "r²SCAN", "starting_structure": "a measured one from the Crystallography Open Database"}, "ground_state": {"method": "r²SCAN", "program": "our DFT code", "energy_above_hull_meV_per_atom": 0, "magnetic_order": "none"}, "notes_on_the_results": {"notes": ["VASP then ran DD-RSH-CAM on two of the defect's structures and on the perfect cell, with the atoms held. Those are the states that were stable in r²SCAN or might become so, and the hybrid hasn't tested any other charge. The valence-band top is the perfect cell's highest level, moved by r²SCAN's step from its k-point to the true top, and the gap of 2.1 eV is DD-RSH-CAM's by our DFT code. DD-RSH-CAM's share of exact exchange falls from 100% at short range to 17% at long range, which is the inverse of the crystal's electronic permittivity, and is half way between at 0.4 Å.", "As the Fermi level rises through the gap, the defect's charge goes from +1 to −1. (+1/−1) lies 1.54 eV above the valence-band top and 0.56 eV below the conduction-band bottom. It takes more than one electron at once (negative U), and there the charge 0 lies 0.47 eV higher by a hydrogen-like estimate.", "Counting from the valence-band top, the study from r²SCAN's energies, in HSE06's gap of 1.6 eV, has (+1/−1) at 1.13 eV. That puts (+1/−1) 0.52 eV below HSE06's conduction-band bottom.", "At a charge of +1, it has 1 N at 1.05 Å. At a charge of −1, it has 2 Zn at 2.02 Å and 2 Ca at 2.10 Å.", "The remaining notes are on the crystal's structure and ground state.", "At its size, the gap in r²SCAN is typically 20 to 40% too narrow, by our tests, and can be under half the real one."]}, "run_times": {"this_property": ["Our DFT code, r²SCAN DFPT permittivity and Born charges with their ground state (5 atoms, 288 k-points, further k-points of its own for the field's response): 21 s on 4 vCPUs (AMD EPYC).", "Our DFT code, RPA@r²SCAN dielectric matrix at one q-point with its ground state (5 atoms, 9 k-points, 716 empty bands, 150 eV screening cutoff): 7 s on 4 vCPUs (AMD EPYC).", "Our DFT code, DD-RSH-CAM single point (5 atoms, 243 k-points): 21 s on 16 vCPUs (AMD EPYC).", "Our DFT code, DD-RSH-CAM's screened stand-in single point with band energies (5 atoms, 243 k-points, bands at 4 k-points): 47 s on 16 vCPUs (AMD EPYC).", "Our DFT code, r²SCAN single point (5 atoms, 147 k-points): 5 s on 4 vCPUs (AMD EPYC).", "Our DFT code, HSE06 single point with band energies (5 atoms, 243 k-points, bands at 4 k-points): 34 s on 16 vCPUs (AMD EPYC).", "Our DFT code, r²SCAN single point with band energies (5 atoms, 243 k-points, bands at 4 k-points): 5 s on 4 vCPUs (AMD EPYC).", "Our DFT code, r²SCAN DFPT Γ-point phonons, permittivity and Born charges with their ground state (5 atoms, 288 k-points, further k-points of its own for the field's response): 30 s on 4 vCPUs (Intel Xeon 6975P-C).", "pydefect, finite-size charge corrections, 12 runs: 2 to 4 s each on 4 vCPUs, summing to 26 s.", "Its runs, timed or not, include those on the perfect crystal, and the semilocal search for the defect's structures."]}}